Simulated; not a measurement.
{"formula": "Pb2SmAl3O8", "space_group": "Pn-3m", "property": "doping limits", "method": {"name": "r²SCAN supercells of the charged native defects, at one k-point, corrected for their size, and set against HSE06's band edges", "program": "VASP 6.6.1, with our DFT code for the band edges and the permittivity, and pydefect 0.10.1 for the correction", "known_error": "Where two crystals' limits differed by 0.75 eV or more, the one with the lower value had reached the higher measured carrier density in 26 of 26 p-type pairs, mostly against three oxides, and 36 of 47 n-type ones, and in wide gaps the limits can be too hopeful by 0.7 eV or more."}, "notes": ["A limit is the Fermi level at which the first of these native defects costs nothing, and says nothing of whether a dopant dissolves or is shallow.", "The remaining notes are on the crystal's structure and ground state.", "Sm is calculated as trivalent, with its 4f electrons held in the core, so their moment and levels are left out. Its PAW file is pslibrary's, regenerated with an added f projector that was set by agreement with VASP.", "Sm's empty 4f level may really lie below the conduction band, and narrow the gap.", "The gap in r²SCAN is usually too narrow, unless a real 4f level lies inside it.", "With spin–orbit coupling a gap in r²SCAN is usually too narrow, so it needn't be nearer the real one than the gap without.", "The ground state's values with spin–orbit coupling are our DFT code's without it, plus the changes that VASP finds in r²SCAN, since our DFT code can't add it with our PAW files that hold 4f electrons in the core."], "caution": "Some of these results are doubtful; see the notes after them.", "values": {"host_band_gap_eV": 4.07, "p_type_limit_above_valence_band_eV": null, "n_type_limit_below_conduction_band_eV": 0.92, "growth_for_these_limits": "the best for each doping"}, "structure": {"origin_choice": 2, "cell": {"a": 9.506}, "sites": [["Pb", "8e", 0.3832, 0.3832, 0.3832], ["Sm", "4b", 0, 0, 0], ["Al", "12f", 0.5, 0.25, 0.75], ["O", "8e", 0.1404, 0.1404, 0.1404], ["O", "24k", 0.0928, 0.0928, 0.7642]], "relaxed_in": "r²SCAN", "starting_structure": "a measured one from the Crystallography Open Database"}, "ground_state": {"method": "r²SCAN", "program": "our DFT code", "energy_above_hull_meV_per_atom": 18, "magnetic_order_without_4f_moments": "none"}, "notes_on_the_results": {"notes": ["The limits are from vacancies of Pb, Sm, Al and O; interstitial Pb, Sm, Al and O; the antisites O on Sm, O on Al, O on Pb, Sm on O, Sm on Pb, Al on O, Al on Pb, Pb on O and Pb on Sm. Net charges are in brackets, with any spin. With its electrons paired, each is taken at its usual charges, or, if it has none, at growing charges of both signs, up to one that is too great for it, and beyond 4 only as far as its ions' full charges lead. Unpaired electrons are tried where one of those states has a level for them. A listed state needn't be the defect's stable one anywhere in the gap, and at a high charge may include carriers that the host traps beside it. The supercell has 56 atoms, and its images lie 9.5 Å apart. There, at one mean-value k-point, away from Γ, VASP relaxed 119 defect structures with PBEsol, and then, with r²SCAN, each defect's best at each charge that it held. A relaxation stops, often at its first step in the second functional, once it is predicted to gain under 4 meV more in the first or 8 meV in the second, and that gain is counted. One that runs out of steps may have up to 50 meV left. The size correction (after Kumagai and Oba) uses a static permittivity of 14.6.", "Aligned by the mean electrostatic potential, HSE06's valence-band top lies 0.47 eV below r²SCAN's, and its conduction-band bottom 0.24 eV above r²SCAN's, whose gap is 3.37 eV with the supercell's settings. These values leave out spin–orbit coupling, which narrows the ground state's gap by 0.46 eV. The 4f electrons of Sm are held in the core, so any band edge, level or trapping that they would bring is left out. The chemical potentials are bounded by the crystal's competing phases, calculated in our DFT code with r²SCAN at 0 K, and by O₂ at 1000 K and 1 bar, with free energies from CODATA and the NIST-JANAF tables. Any lower form of its own formula is ignored. These energies put the crystal 18 meV per atom above its competing phases of other formulas, which is within the functional's error, so it is taken as level with them, which narrows the chemical potentials' range or fixes them.", "p-type limit: not settled, since the perfect crystal itself gains by the distortion that Pb on O (4+) sets off. Taken as they are, the energies put it at 0.90 eV, counted from the valence-band top into the gap. That can't be trusted, since this defect's energy includes a gain that is the crystal's own, which in PBEsol is 0.1 eV for this cell. Besides, the whole cell rearranged around interstitial Pb (4+) and one form of Al on O (5+), which might pin first. This is with chemical potentials, counted from the elements at 0 K, of −1.40 eV for Pb, −8.14 eV for Sm, −6.62 eV for Al and −1.10 eV for O, in equilibrium with O₂ gas at 1000 K and 1 bar, solid Al₂O₃ from the Materials Project, solid PbO from the Materials Project and solid SmAlO₃ from the Materials Project.", "In that growth, with the Fermi level at the valence-band top, the formation energies, in the order in which the donors would pin it, are −3.62 eV for Pb on O (4+), −0.83 eV for Sm on Pb (+), −1.99 eV for interstitial Sm (3+), −1.92 eV for interstitial Al (3+), −3.08 eV for Al on O (5+), −1.21 eV for the O vacancy (2+), −0.46 eV for Pb on Sm (+), −2.24 eV for Sm on O (5+), −0.86 eV for interstitial Pb (2+), −1.30 eV for Al on O (4+, spin 1/2), −0.83 eV for Pb on O (3+, spin 1/2), −0.23 eV for Sm on O (4+, spin 1/2), 0.33 eV for Al on Pb (+), 0.76 eV for interstitial Al (2+, spin 1/2), 1.29 eV for Al on O (3+), 0.72 eV for the O vacancy (+, spin 1/2), 2.20 eV for Sm on O (3+), 1.55 eV for Pb on O (2+), 1.82 eV for interstitial Pb (+, spin 1/2), 4.26 eV for Al on O (2+, spin 1/2), 4.91 eV for Sm on O (2+, spin 1/2), 4.21 eV for Pb on O (+, spin 1/2), 6.67 eV for O on Al (+, spin 1), 6.95 eV for Al on O (+) and 7.95 eV for Sm on O (+). For O on Sm (+), O on Sm (3+), a lower form of O on Al (+, spin 1), O on Al (3+), O on Al (2+), O on Pb (2+), O on Pb (4+), a lower form of Sm on O (2+, spin 1/2), a lower form of Sm on O (4+, spin 1/2) and a lower form of Al on O (3+) there is only a rough estimate from PBEsol, by which each would pin the Fermi level later. Pb on O (4+) has 3 O at 2.23 Å, where O had 1 Sm at 2.31 Å and 3 Pb at 2.33 Å (of which 3 Pb are now 3.15 Å away and 1 Sm is now 3.49 Å away), and lies 0.9 Å off the site, and 3 Pb atoms have moved 1.1 Å away from the defect's site.", "n-type limit: 0.92 eV, counted from the conduction-band bottom into the gap. With the Fermi level there, Pb on Sm (−) costs nothing. This is with chemical potentials, counted from the elements at 0 K, of 0.00 eV for Pb, −6.04 eV for Sm, −4.53 eV for Al and −2.50 eV for O, in equilibrium with elemental Pb, solid Al₂O₃ from the Materials Project, solid PbO from the Materials Project and solid SmAlO₃ from the Materials Project.", "In that growth, with the Fermi level at the conduction-band bottom, the formation energies, in the order in which the acceptors would pin it, are −0.92 eV for Pb on Sm (−), −1.12 eV for the Pb vacancy (2−), −1.01 eV for interstitial O (2−), −0.46 eV for the Sm vacancy (3−), −0.41 eV for O on Sm (5−), 0.44 eV for the Al vacancy (3−), 2.10 eV for O on Pb (2−), 3.64 eV for O on Al (3−), 2.77 eV for the Sm vacancy (2−, spin 1/2), 1.39 eV for interstitial O (−, spin 1/2), 3.19 eV for the Al vacancy (2−, spin 1/2), 6.53 eV for Pb on O (4−), 1.64 eV for the Pb vacancy (−, spin 1/2), 3.92 eV for Pb on O (2−), 6.23 eV for Pb on O (3−, spin 1/2), 7.56 eV for Al on O (3−), 4.10 eV for Pb on O (−, spin 1/2), 8.05 eV for Al on O (−) and 8.14 eV for O on Al (−). Where a defect costs more at a greater charge, by these energies it never takes that charge with the Fermi level in the gap. For O on Sm (−), O on Sm (3−), O on Sm (4−), a lower form of O on Al (3−), O on Al (5−), O on Al (2−), O on Pb (4−), O on Pb (−) and a lower form of Al on O (−) there is only a rough estimate from PBEsol, by which each would pin the Fermi level later. Pb on Sm (−) has 8 O at 2.46 to 2.76 Å, where Sm had 8 O at 2.31 to 2.57 Å.", "HSE06 often falls short in a gap this wide. DD-RSH-CAM, a hybrid whose exact exchange follows the crystal's screening in r²SCAN, puts the band edges 5.3 eV apart, by our DFT code and without spin–orbit coupling. In oxides that is often 0.5 eV or more too wide. With its edges in place of HSE06's, the same defects would give an n-type limit of 1.29 eV. In our tests on four oxides and nitrides, published n-type limits lay within about 0.2 eV of DD-RSH-CAM's, and three p-type ones between the two hybrids'.", "Sm on O (−) and Al on O (2−) are left out, since each doesn't hold that charge here, and gives electrons to the conduction band or to distant atoms. Whether a defect holds a charge was tested only in PBEsol or r²SCAN, so a state that is left out might be held with the Fermi level between r²SCAN's band edge and HSE06's. A hole or an electron in a wide orbital that is made of a band's own states is taken to move with that band's edge from r²SCAN to HSE06. The formation energies above include that change, which is 0.47 eV for the Sm vacancy (2−, spin 1/2) and 0.24 eV for Pb on O (3−, spin 1/2).", "The remaining notes are on the crystal's structure and ground state.", "The ground state's band edges weren't searched for again with spin–orbit coupling, so its gap with that may be too wide."]}, "run_times": {"this_property": ["Our DFT code, r²SCAN single point (56 atoms, 3×3×3 k-mesh): 30 s on 4 vCPUs (Intel Xeon).", "Our DFT code, HSE06 single point with band energies (56 atoms, 2×2×2 k-mesh, bands at 1 k-point): 3.1 min on 32 vCPUs (Intel Xeon).", "Our DFT code, r²SCAN single point with band energies (56 atoms, 3×3×3 k-mesh, bands at 4 k-points): 13 s on 16 vCPUs (Intel Xeon).", "Our DFT code, r²SCAN DFPT Γ-point phonons, permittivity and Born charges with their ground state (56 atoms, 3×3×3 k-mesh): 25 min on 16 vCPUs (AMD EPYC).", "pydefect, finite-size charge corrections, 164 runs: 1 to 3 s each on 4 vCPUs (AMD EPYC), summing to 6.0 min.", "Our DFT code, r²SCAN DFPT permittivity and Born charges with their ground state (56 atoms, 3×3×3 k-mesh): 2.5 min on 16 vCPUs (AMD EPYC).", "Our DFT code, RPA@r²SCAN dielectric matrix at one q-point with its ground state (56 atoms, 1 k-point, 3,584 empty bands, 100 eV screening cutoff): 3.6 min on 16 vCPUs (Intel Xeon).", "Our DFT code, DD-RSH-CAM single point (56 atoms, 2×2×2 k-mesh): 90 s on 32 vCPUs (AMD EPYC).", "Our DFT code, DD-RSH-CAM's screened stand-in single point with band energies (56 atoms, 2×2×2 k-mesh, bands at 1 k-point): 2.3 min on 32 vCPUs (AMD EPYC).", "Its runs, timed or not, include those on the perfect crystal, and any on an element, but not those behind its hull of competing phases."]}}